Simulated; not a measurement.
{"formula": "Cs2Co(CO3)2", "space_group": "C2/m", "property": "refractive index and optical absorption", "method": {"name": "r²SCAN+U+rVV10 by independent particles, moved to HSE06's gap, without excitons, local fields, phonons or spin–orbit coupling", "program": "dft", "known_error": "We have no test on magnets, and in our tests on 54 other crystals with direct gaps over 1.2 eV, it missed the refractive index measured below the gap by 3% on average."}, "notes": ["In a magnet one shift for all transitions is crude, and those within an ion's own shell, which colour many such crystals, are missing.", "The onsets share the error of HSE06's gap. In our tests on 44 magnetic insulators of 3d metals, HSE06 missed the measured gap, mostly an edge of absorption, by 0.7 eV on average, and was usually too wide.", "The remaining notes are on the crystal's structure and ground state.", "In our tests on oxides, the gap in r²SCAN with a U missed measured ones by 0.5 eV on average, and was about as often too wide as too narrow.", "r²SCAN+U+rVV10 can choose the wrong magnetic order, or give one to a crystal that really has none."], "values": {"refractive_index_at_long_wavelengths": 1.7, "electronic_permittivity": 2.91, "refractive_index_at_589_nm": 1.72, "refractive_index_at_589_nm_by_polarisation": {"perpendicular to the ab plane": 1.62, "at 3° from a": 1.77, "along b": 1.78}, "birefringence_at_long_wavelengths": 0.152, "birefringence_at_589_nm": 0.164, "abbe_number": 52, "onset_of_direct_absorption_at_1_per_μm_eV": 4.93, "onset_above_band_gap_eV": 0.37, "onset_of_direct_absorption_at_10_per_μm_eV": 5.01, "direct_absorption_at_589_nm_per_μm": 0, "efficiency_of_an_ideal_solar_cell_0.5_μm_thick_by_direct_absorption_percent": 0.0}, "structure": {"cell": {"a": 9.379, "b": 5.212, "c": 7.267, "beta": 113.47}, "sites": [["Cs", "4i", 0.2062, 0, 0.6415], ["Co", "2a", 0, 0, 0], ["C", "4i", 0.4049, 0, 0.1711], ["O", "4i", 0.2643, 0, 0.1561], ["O", "8j", 0.0199, 0.2859, 0.812]], "relaxed_in": "r²SCAN+U+rVV10 (U = 2.3 eV on Co)", "starting_structure": "a calculated one from the Alexandria database"}, "ground_state": {"method": "r²SCAN+U+rVV10", "program": "dft", "energy_above_hull_meV_per_atom": 70, "magnetic_order": "antiferromagnetic"}, "notes_on_the_results": {"notes": ["Every transition is moved up by 1.36 eV, which makes the least direct gap 4.57 eV, as in HSE06. That is also its band gap, to within 0.02 eV.", "The transition across r²SCAN+U+rVV10's least direct gap is forbidden or nearly so: its Kane energy 2|p|²/m is under 0.01 eV. No transition at that point up to 3.0 eV higher has a mean Kane energy of 1 eV.", "Direct absorption that is under 1 per μm, but can still matter in a thick piece, begins at the least direct gap of 4.57 eV.", "Some polarisation reaches 1 per μm at 4.65 eV, and each has done so by 5.61 eV. But they don't all reach it at once until 5.97 eV.", "Up to 12 eV, the mean ε₂, smoothed by 0.1 eV, has peaks of 0.59 at 5.1 eV, 0.72 at 6.4 eV, 2.3 at 9.0 eV and 2.5 at 10.7 eV."]}, "run_times": {"this_property": ["HSE06 single point with band energies (22 atoms, 18 k-points, bands at 6 k-points, spin-polarised): 60 s on 16 vCPUs (Intel Xeon).", "r²SCAN+U+rVV10 single point with independent-particle optics (22 atoms, 140 k-points, 158 bands, k·p interpolation between the k-points, spin-polarised): 2.5 min on 16 vCPUs (Intel Xeon).", "r²SCAN+U+rVV10 single point with independent-particle optics (22 atoms, 140 k-points, 1 k-point for the optics, 46 empty bands, spin-polarised): 3.3 min on 16 vCPUs (Intel Xeon).", "Together these used 1.8 vCPU-hours."]}}